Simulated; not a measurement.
{"fragment": "CH3NCH2", "formula": "C2H5N", "face": "Pt(111)", "about": "Part of a network of reactions for the thermal atomic layer deposition of Pt on itself. The slab was cut from the crystal at rev-vdW-DF2's lattice (a = 3.954 Å), and is 6.8 Å thick, with its lowest 50% of atoms held. In rev-vdW-DF2's tests of this slab with Cl, CO and an adatom, a finer k-mesh than the energies' moved an energy of adsorption by up to 0.02 eV (1.5%), a wider cell (where the site was the same) by 0.03 eV (1.7%), and more held layers by 0.04 eV (2.7%), where the percentages are of those energies' mean size.", "method": "Plane-wave PAW DFT. rev-vdW-DF2 made the structures and vibrations, from starts that learned potentials proposed, and r²SCAN+rVV10, optB88-vdW and RPBE are single points on those structures. optB88-vdW is close kin to rev-vdW-DF2, so their agreement shows little, and RPBE has no dispersion, so it binds large fragments too weakly. A star marks what is adsorbed. Each fragment is alone in its cell on a clean face, where a film that grows is crowded and rough. Energies are electronic, with no zero-point energy unless they say so. The slab is Pt76, with its lowest 38 atoms held, in a cell of 1.29 nm² by 25 Å, with a dipole correction. Its k-mesh is 2×2 shifted for structures and 3×3 shifted for energies, which are extrapolated from a Gaussian smearing of 0.2 eV. Each energy had a search for lower electronic states. rev-vdW-DF2's also tested for a magnet, and the other methods have spin only where it found one. Free molecules and solids were relaxed in rev-vdW-DF2 too, in cells and meshes of their own, and each method has one cutoff for them and the slab. Atoms count as bonded within 1.22 times the sum of their covalent radii plus 0.1 Å, and hollows of different stacking aren't told apart. Wavenumbers are with the slab held still, so by the reduced mass the stretch of a bond to one of its atoms is too low, by up to about half where that atom is much the lighter.", "search": "The learned potential PET-MAD relaxed 112 starts, which were made by docking it at random sites. It then tried 64 changes to the lowest. Another learned potential relaxed 144 more starts. DFT relaxed 2 of the proposed structures.", "known_errors": ["Against 9 binding energies of H, O and small molecules on Ru, Rh and Ir, derived from measurements, the mean absolute error was 0.33 eV (29% of the mean size) in rev-vdW-DF2, 0.49 (43%) in r²SCAN+rVV10, 0.33 (29%) in optB88-vdW and 0.29 (25%) in RPBE. In rev-vdW-DF2, all of them were too strong. RPBE's error is mostly that of NH₃ and two alkanes, which it binds too weakly or not at all. In rev-vdW-DF2, 7 differences between them of over 0.2 eV (0.61 on average) were 25% off, and 100% had the right sign. So rev-vdW-DF2 missed our pass mark (0.2 eV and 25%, with differences under 50% off and 85% right in sign). Trends between faces are barely tested. No measured case had a halogen, a precursor or a large ligand, or was on Mo or a compound.", "A random 75 early fragments were searched again, about three times as hard and from another seed. In rev-vdW-DF2 that found a state over 0.1 eV lower (3% of a mean formation energy) in 6 of them, by at most 0.8 eV. The larger ones among them had had about 50 to 65 starts on PET-MAD, where later ones have 112."], "adsorption_energy_eV": {"reaction": "CH3NCH2(g) → CH3NCH2*", "rev-vdW-DF2": -1.63, "r²SCAN+rVV10": -1.99, "optB88-vdW": -1.55, "RPBE": -0.46, "range": "1.53 eV, 109% of their mean size (0.44 eV without RPBE)", "signs": "agree"}, "formation_energy_eV": {"reaction": "2 CH4(g) + NH3(g) → CH3NCH2* + 3 H2(g)", "rev-vdW-DF2": 1.48, "r²SCAN+rVV10": 1.5, "optB88-vdW": 1.49, "RPBE": 2.86, "range": "1.38 eV, 75% of their mean size (0.02 eV without RPBE)", "signs": "agree"}, "desorption": {"about": "Whole, by detailed balance with an ideal gas, assuming that every collision sticks with no barrier, on 15 sites a nm². It may react sooner. The adsorbate's atoms vibrate harmonically on a rigid slab, with imaginary modes and those under 50 cm⁻¹ raised to that, which understates the entropy of what is loosely bound.", "°C": [200, 300, 400], "rev-vdW-DF2_zero_point_change_on_adsorbing_eV": 0.07, "free_energy_of_adsorption_at_10_Pa_eV": {"rev-vdW-DF2": [-0.21, 0.07, 0.35], "r²SCAN+rVV10": [-0.58, -0.29, -0.01], "optB88-vdW": [-0.14, 0.15, 0.43]}, "log10_rate_constant_per_s": {"rev-vdW-DF2": [1.8, 4.7, 6.7], "r²SCAN+rVV10": [-2.1, 1.5, 3.9], "optB88-vdW": [2.6, 5.3, 7.2], "range": [4.7, 3.8, 3.3]}, "unbound_at_this_structure_or_too_weakly_bound_for_a_rate_in": ["RPBE"]}, "in_rev-vdW-DF2": {"bonded": "C to 1 Pt; N to 2 Pt", "bonds_to_the_slab_Å": {"C1–Pt(s)": [2.05], "N4–Pt(s)": [2.09, 2.09]}, "own_bonds_Å": {"C1–H2": 1.1, "C1–H3": 1.1, "C1–N4": 1.46, "N4–C5": 1.47, "C5–H6": 1.1, "C5–H7": 1.1, "C5–H8": 1.1}, "bader_charge_e": -0.1, "bader_charges_e": {"C1": 0.24, "H2": 0.04, "H3": 0.04, "N4": -0.86, "C5": 0.31, "H6": 0.04, "H7": 0.04, "H8": 0.05}, "work_function_eV": {"clean": 5.95, "with_it": 5.19}, "d_band_centre_of_the_bonded_atoms_when_clean_eV": -2.18, "largest_move_of_a_slab_atom_Å": 0.15, "wavenumbers_cm-1": "140 187 214 238 308 408 411 615 721 893 1029 1057 1092 1126 1160 1374 1398 1410 1415 2910 2914 2980 2991 3000", "poses_and_their_eV_above_it_on_the_structures_mesh": [["C to 1 Pt; N to 2 Pt", 0.0], ["N to 1 Pt", 0.19]], "structure_Å": "C1 0.00 0.00 1.93; H2 0.73 -0.62 2.48; H3 -0.95 0.10 2.48; N4 0.56 1.31 1.61; C5 0.91 2.12 2.79; H6 0.01 2.29 3.39; H7 1.66 1.57 3.39; H8 1.33 3.08 2.46; Pt(s) -0.34 -0.79 0.07; Pt(s) -0.61 2.16 0.10; Pt(s) 1.99 1.04 0.10"}, "run_times": ["a search for a fragment's poses with the learned potential PET-MAD (84 atoms): 636 s on 16 vCPUs (Intel Xeon).", "relaxations with a learned potential, and not DFT (84 atoms): 23 s on one shared H100.", "rev-vdW-DF2 relaxation of a slab, 3 runs (76 to 84 atoms): 85 to 340 s each on 16 vCPUs (Intel Xeon).", "rev-vdW-DF2 single point on a slab, with a search for lower electronic states, 3 runs (76 to 84 atoms): 26 to 700 s each on 16 vCPUs (AMD EPYC, Intel Xeon).", "r²SCAN+rVV10 single point on a slab, with a search for lower electronic states, 2 runs (76 to 84 atoms): 201 to 634 s each on 16 vCPUs (AMD EPYC, Intel Xeon).", "optB88-vdW single point on a slab, with a search for lower electronic states, 2 runs (76 to 84 atoms): 106 to 116 s each on 16 vCPUs (AMD EPYC).", "RPBE single point on a slab, with a search for lower electronic states, 2 runs (76 to 84 atoms): 72 to 88 s each on 16 vCPUs (AMD EPYC, Intel Xeon).", "rev-vdW-DF2 force constants of an adsorbate by finite differences in the DFT code, 2 runs (84 atoms): 1,077 to 1,248 s each on 16 vCPUs (Intel Xeon)."]}